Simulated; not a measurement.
{"formula": "Ba5In4Te4S7", "space_group": "Imm2", "property": "infrared spectrum", "method": {"name": "r²SCAN+rVV10, from the harmonic vibrations at Γ and the Born charges, with the response to a field in r²SCAN", "program": "dft", "known_error": "In our tests of r²SCAN on 200 measured infrared and Raman lines of 41 crystals, half of the frequencies were within 1.6% and nine in ten within 7%, soft ones worst, but no intensity was compared with a measurement."}, "notes": ["By symmetry, the optical modes are 9A2, seen in Raman spectra alone; and 19A1 + 10B1 + 19B2, seen in both Raman and infrared spectra.", "Only a few kinds of bond are examined in naming a mode's motion, so it may also stretch others.", "The lines are at their harmonic, transverse frequencies. Stability away from Γ wasn't calculated. Intensities are areas, averaged over directions and for a mole of the formula as it's written. A relative one has the largest as 100, and is null where symmetry forbids the line. Brackets give the direction of the field that is absorbed. Only the main shares of the kinetic energy are given.", "The values leave out spin–orbit coupling.", "The remaining notes are on the crystal's structure and ground state.", "The gap in r²SCAN+rVV10 is typically 20 to 30% too narrow, by our tests."], "caution": "Some of these results are doubtful; see the notes after them.", "structure": {"cell": {"a": 4.391, "b": 39.104, "c": 7.361}, "sites": [["Ba", "2a", 0, 0, 0], ["Ba", "4d", 0, 0.1134, 0.1506], ["Ba", "4d", 0, 0.1846, 0.6505], ["In", "4d", 0, 0.302, 0.6298], ["In", "4d", 0, 0.4458, 0.0092], ["Te", "4d", 0, 0.0893, 0.6524], ["Te", "4d", 0, 0.2407, 0.0633], ["S", "2b", 0, 0.5, 0.1831], ["S", "4d", 0, 0.3418, 0.8835], ["S", "4d", 0, 0.3474, 0.3977], ["S", "4d", 0, 0.4476, 0.6744]], "relaxed_in": "r²SCAN+rVV10", "starting_structure": "a measured one from the Crystallography Open Database"}, "values": {"infrared_active_lines": 48, "strongest_line_cm-1": 298, "its_intensity_km_per_mol": 706, "total_intensity_km_per_mol": 5503, "highest_polar_longitudinal_frequency_cm-1": 356, "lines": [{"frequency_cm-1": 20, "symmetry": "B2 (∥ b)", "relative_intensity": 0, "raman_active": true, "kinetic_energy": "Ba 47%, Te 21%, In 20%"}, {"frequency_cm-1": 32, "symmetry": "A1 (∥ c)", "relative_intensity": 0, "raman_active": true, "kinetic_energy": "Te 44%, In 25%, Ba 21%"}, {"frequency_cm-1": 32, "symmetry": "A2", "relative_intensity": null, "raman_active": true, "kinetic_energy": "Ba 33%, In 30%, Te 28%"}, {"frequency_cm-1": 37, "symmetry": "B1 (∥ a)", "relative_intensity": 0, "raman_active": true, "kinetic_energy": "In 37%, Te 37%, Ba 20%"}, {"frequency_cm-1": 45, "symmetry": "A1 (∥ c)", "relative_intensity": 4, "raman_active": true, "kinetic_energy": "Ba 41%, Te 33%, In 17%"}, {"frequency_cm-1": 48, "symmetry": "A2", "relative_intensity": null, "raman_active": true, "kinetic_energy": "In 40%, Te 33%, Ba 22%"}, {"frequency_cm-1": 49, "symmetry": "B2 (∥ b)", "relative_intensity": 1, "raman_active": true, "kinetic_energy": "Te 35%, In 28%, Ba 28%"}, {"frequency_cm-1": 49, "symmetry": "B2 (∥ b)", "relative_intensity": 0, "raman_active": true, "kinetic_energy": "In 45%, Te 38%"}, {"frequency_cm-1": 53, "symmetry": "A1 (∥ c)", "relative_intensity": 0, "raman_active": true, "kinetic_energy": "Te 39%, Ba 34%, In 18%"}, {"frequency_cm-1": 53, "symmetry": "B1 (∥ a)", "relative_intensity": 0, "raman_active": true, "kinetic_energy": "Ba 57%, In 17%"}, {"frequency_cm-1": 57, "symmetry": "B2 (∥ b)", "relative_intensity": 0, "raman_active": true, "kinetic_energy": "Te 73%, Ba 20%"}, {"frequency_cm-1": 59, "symmetry": "A2", "relative_intensity": null, "raman_active": true, "kinetic_energy": "In 34%, Te 32%, Ba 31%"}, {"frequency_cm-1": 61, "symmetry": "B2 (∥ b)", "relative_intensity": 6, "raman_active": true, "kinetic_energy": "Ba 52%, Te 22%, In 17%"}, {"frequency_cm-1": 63, "symmetry": "A1 (∥ c)", "relative_intensity": 12, "raman_active": true, "kinetic_energy": "Te 61%, Ba 25%"}, {"frequency_cm-1": 63, "symmetry": "B1 (∥ a)", "relative_intensity": 2, "raman_active": true, "kinetic_energy": "Ba 58%, Te 19%, In 17%"}, {"frequency_cm-1": 67, "symmetry": "A1 (∥ c)", "relative_intensity": 0, "raman_active": true, "kinetic_energy": "Ba 60%, Te 20%, In 15%"}, {"frequency_cm-1": 68, "symmetry": "B2 (∥ b)", "relative_intensity": 0, "raman_active": true, "kinetic_energy": "Ba 45%, In 33%"}, {"frequency_cm-1": 73, "symmetry": "A1 (∥ c)", "relative_intensity": 1, "raman_active": true, "kinetic_energy": "Ba 42%, In 34%, Te 17%"}, {"frequency_cm-1": 74, "symmetry": "A2", "relative_intensity": null, "raman_active": true, "kinetic_energy": "Ba 94%"}, {"frequency_cm-1": 75, "symmetry": "B1 (∥ a)", "relative_intensity": 0, "raman_active": true, "kinetic_energy": "Ba 90%"}, {"frequency_cm-1": 81, "symmetry": "B2 (∥ b)", "relative_intensity": 0, "raman_active": true, "kinetic_energy": "In 39%, Te 29%, Ba 24%"}, {"frequency_cm-1": 82, "symmetry": "A1 (∥ c)", "relative_intensity": 0, "raman_active": true, "kinetic_energy": "Te 43%, Ba 35%, In 18%"}, {"frequency_cm-1": 88, "symmetry": "B2 (∥ b)", "relative_intensity": 12, "raman_active": true, "kinetic_energy": "Ba 63%, Te 25%"}, {"frequency_cm-1": 90, "symmetry": "A1 (∥ c)", "relative_intensity": 0, "raman_active": true, "kinetic_energy": "Ba 64%, Te 18%"}, {"frequency_cm-1": 103, "symmetry": "B2 (∥ b)", "relative_intensity": 3, "raman_active": true, "kinetic_energy": "Ba 71%"}, {"frequency_cm-1": 105, "symmetry": "A1 (∥ c)", "relative_intensity": 0, "raman_active": true, "kinetic_energy": "Ba 68%, In 21%"}, {"frequency_cm-1": 107, "symmetry": "B2 (∥ b)", "relative_intensity": 0, "raman_active": true, "kinetic_energy": "Ba 75%"}, {"frequency_cm-1": 117, "symmetry": "A1 (∥ c)", "relative_intensity": 7, "raman_active": true, "kinetic_energy": "Ba 44%, In 36%"}, {"frequency_cm-1": 127, "symmetry": "B1 (∥ a)", "relative_intensity": 8, "raman_active": true, "kinetic_energy": "S 87%"}, {"frequency_cm-1": 150, "symmetry": "B1 (∥ a)", "relative_intensity": 55, "raman_active": true, "kinetic_energy": "In 52%, Te 47%", "motion": "stretches In–Te"}, {"frequency_cm-1": 150, "symmetry": "A2", "relative_intensity": null, "raman_active": true, "kinetic_energy": "S 94%", "motion": "bends In₂S₃ groups"}, {"frequency_cm-1": 153, "symmetry": "A2", "relative_intensity": null, "raman_active": true, "kinetic_energy": "Te 52%, In 47%", "motion": "stretches In–Te"}, {"frequency_cm-1": 154, "symmetry": "B1 (∥ a)", "relative_intensity": 68, "raman_active": true, "kinetic_energy": "S 87%"}, {"frequency_cm-1": 158, "symmetry": "A1 (∥ c)", "relative_intensity": 2, "raman_active": true, "kinetic_energy": "Te 40%, In 35%, S 21%", "motion": "stretches In–Te"}, {"frequency_cm-1": 160, "symmetry": "B2 (∥ b)", "relative_intensity": 15, "raman_active": true, "kinetic_energy": "Te 48%, In 42%", "motion": "stretches In–Te"}, {"frequency_cm-1": 160, "symmetry": "A2", "relative_intensity": null, "raman_active": true, "kinetic_energy": "S 48%, Te 27%, In 25%", "motion": "stretches In–Te"}, {"frequency_cm-1": 161, "symmetry": "B2 (∥ b)", "relative_intensity": 0, "raman_active": true, "kinetic_energy": "Te 47%, In 36%", "motion": "stretches In–Te"}, {"frequency_cm-1": 161, "symmetry": "B1 (∥ a)", "relative_intensity": 5, "raman_active": true, "kinetic_energy": "S 58%, Te 22%, In 19%", "motion": "turns InS₂ groups"}, {"frequency_cm-1": 163, "symmetry": "A2", "relative_intensity": null, "raman_active": true, "kinetic_energy": "S 52%, Te 24%, In 22%", "motion": "stretches In–Te"}, {"frequency_cm-1": 163, "symmetry": "B1 (∥ a)", "relative_intensity": 40, "raman_active": true, "kinetic_energy": "S 44%, Te 28%, In 27%", "motion": "stretches In–Te"}, {"frequency_cm-1": 165, "symmetry": "A1 (∥ c)", "relative_intensity": 0, "raman_active": true, "kinetic_energy": "In 47%, Te 42%", "motion": "stretches In–Te"}, {"frequency_cm-1": 171, "symmetry": "B2 (∥ b)", "relative_intensity": 46, "raman_active": true, "kinetic_energy": "S 86%"}, {"frequency_cm-1": 174, "symmetry": "A1 (∥ c)", "relative_intensity": 63, "raman_active": true, "kinetic_energy": "S 80%", "motion": "turns InS₂ groups"}, {"frequency_cm-1": 175, "symmetry": "B2 (∥ b)", "relative_intensity": 38, "raman_active": true, "kinetic_energy": "S 83%"}, {"frequency_cm-1": 181, "symmetry": "B1 (∥ a)", "relative_intensity": 85, "raman_active": true, "kinetic_energy": "S 83%", "motion": "turns InS₂ groups"}, {"frequency_cm-1": 182, "symmetry": "A2", "relative_intensity": null, "raman_active": true, "kinetic_energy": "S 83%", "motion": "turns InS₂ groups"}, {"frequency_cm-1": 204, "symmetry": "A1 (∥ c)", "relative_intensity": 0, "raman_active": true, "kinetic_energy": "S 86%", "motion": "bends In₂S₃ groups"}, {"frequency_cm-1": 237, "symmetry": "B2 (∥ b)", "relative_intensity": 47, "raman_active": true, "kinetic_energy": "S 87%", "motion": "bends InS₂ groups"}, {"frequency_cm-1": 247, "symmetry": "A1 (∥ c)", "relative_intensity": 4, "raman_active": true, "kinetic_energy": "S 86%", "motion": "bends InS₂ groups"}, {"frequency_cm-1": 259, "symmetry": "A1 (∥ c)", "relative_intensity": 22, "raman_active": true, "kinetic_energy": "S 79%, In 21%", "motion": "stretches In–S symmetrically"}, {"frequency_cm-1": 291, "symmetry": "B2 (∥ b)", "relative_intensity": 10, "raman_active": true, "kinetic_energy": "S 83%, In 16%", "motion": "stretches In–S"}, {"frequency_cm-1": 298, "symmetry": "B2 (∥ b)", "relative_intensity": 4, "raman_active": true, "kinetic_energy": "S 81%, In 18%", "motion": "stretches In–S antisymmetrically"}, {"frequency_cm-1": 298, "symmetry": "A1 (∥ c)", "relative_intensity": 100, "raman_active": true, "kinetic_energy": "S 81%, In 19%", "motion": "stretches In–S antisymmetrically"}, {"frequency_cm-1": 301, "symmetry": "A1 (∥ c)", "relative_intensity": 35, "raman_active": true, "kinetic_energy": "S 83%, In 17%", "motion": "stretches In–S"}, {"frequency_cm-1": 337, "symmetry": "B2 (∥ b)", "relative_intensity": 64, "raman_active": true, "kinetic_energy": "S 87%", "motion": "stretches In–S"}, {"frequency_cm-1": 344, "symmetry": "A1 (∥ c)", "relative_intensity": 6, "raman_active": true, "kinetic_energy": "S 84%, In 15%", "motion": "stretches In–S symmetrically"}, {"frequency_cm-1": 351, "symmetry": "B2 (∥ b)", "relative_intensity": 11, "raman_active": true, "kinetic_energy": "S 86%", "motion": "stretches In–S"}]}, "ground_state": {"method": "r²SCAN+rVV10", "program": "dft", "energy_above_hull_meV_per_atom": 1, "magnetic_order": "none"}, "notes_on_the_results": {"notes": ["The second strongest line, at 181 cm⁻¹, is 85% as strong as the strongest, so a small error could make them change places.", "The Born charges, as means over directions and each element's atoms, are 2.72 for Ba, 2.66 for In, −1.97 for Te and −2.34 for S. A line's dipole needn't follow from the mean Born charges, since their principal values run from −3.09 to −1.22 for Te and from −3.54 to −1.63 for S."]}, "run_times": {"this_property": ["r²SCAN+rVV10 finite-difference Γ-point phonons with their ground state (20 atoms, 40 k-points): 7.5 min on 16 vCPUs (AMD EPYC).", "r²SCAN DFPT permittivity and Born charges with their ground state (20 atoms, 40 k-points, 360-point k-mesh for the density and further k-points of its own for the field's response): 5.7 min on 16 vCPUs (Intel Xeon).", "Together these used 3.5 vCPU-hours."]}}